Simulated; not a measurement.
{"formula": "BaSrMgTeO6", "space_group": "F-43m", "property": "lattice thermal conductivity", "of": {"temperature_K": 600}, "method": {"name": "the phonons' Boltzmann equation with three-phonon, four-phonon and isotope scattering, and wave-like tunnelling between branches, on forces from r²SCAN", "program": "The DFT code, phono3py 4.13 and FourPhonon 1.3, with our own scripts for the force constants", "known_error": "In our tests near 300 K, some in PBEsol, crystals that were too anharmonic for this method or had imaginary modes came out at 0.3 to 4 times the measured value."}, "notes": ["Ba and Sr are ordered here on sites with like surroundings, over which a real sample may mix them at random. The conductivity is the ordered model's. Scattering by disorder is left out, so the disordered alloy's may be several times lower, above all where it mixes unlike masses.", "Wavevectors q are in the reciprocal axes of the conventional cell.", "The values leave out spin–orbit coupling.", "The remaining notes are on the crystal's structure and ground state.", "The gap in r²SCAN is typically 20 to 30% too narrow, by our tests."], "caution": "Some of these results are doubtful; see the notes after them.", "values": {"conductivity_W_per_m_K": null}, "structure": {"cell": {"a": 8.035}, "sites": [["Ba", "4a", 0, 0, 0], ["Sr", "4b", 0.5, 0.5, 0.5], ["Mg", "4c", 0.25, 0.25, 0.25], ["Te", "4d", 0.75, 0.75, 0.75], ["O", "24g", 0.5102, 0.25, 0.25]], "relaxed_in": "r²SCAN", "starting_structure": "a calculated one from the Materials Project"}, "ground_state": {"method": "r²SCAN", "program": "dft", "energy_above_hull_meV_per_atom": 11, "magnetic_order": "none"}, "notes_on_the_results": {"notes": ["The conductivity isn't settled, since at 600 K the calculated widths of its phonons are on average 8.6% of their frequencies, and we trust this perturbation theory only up to 8%. Without four-phonon scattering, whose calculated rates are unsure once they are so high, the mean width would be 4.1%. The fitted force constants give no imaginary phonon.", "The solution itself came to 1.32 W/(m K), as a mean over directions. That and the figures below may be far off, and count as no values. In our tests, crystals that were too anharmonic mostly came out at 0.4 to 0.9 times their measured conductivities, but CuI at 4 times. The force constants were fitted to the forces in 68 randomly displaced supercells, with Born charges found by perturbation theory with r²SCAN.", "The heat capacity is 2.98 MJ/(m³ K). In displacements as large as classical thermal motion's, the cubic forces are 19% of the harmonic ones. The strongest bonds set that figure, which says little of a loosely held atom. Over all the modes, most of which carry little heat, the phonons' widths are on average 8.6% of their frequencies, and would be 4.1% without four-phonon scattering. Four-phonon collisions make 44% of the scattering of those that carry the heat.", "Half of the heat is carried by phonons below 89 cm⁻¹, and nine tenths below 444, in a spectrum that reaches 757 and whose widest gap runs from 491 to 571. Half is carried by free paths of over 1.3 nm, in modes that hold 2.6% of the heat capacity. Half is carried by phonons that are faster than 2.9 km/s, and half by those that live longer than 0.65 ps. These medians follow whichever modes still carry the heat, so more scattering can raise them.", "By frequency, in steps of 100 cm⁻¹ from zero, the shares of the heat are 52, 27, 2, 6, 3, 1 and 8%, with 1% above 700. By branch, counted from the lowest at each wavevector, the first 6 carry 17, 25, 5, 4, 2 and 4%, and the other 24 together 42%.", "These are the 8 modes with the largest shares of the heat on this mesh of 729 wavevectors, each with its number of equivalent wavevectors, its frequency, speed and lifetime, and their joint share: branch 2 at q = (1/3, 1/9, 1/9), ×24, 54 cm⁻¹, 3.2 km/s, 3.8 ps, 6.5%; branch 2 at q = (2/9, 2/9, 0), ×12, 51 cm⁻¹, 3.5 km/s, 3.9 ps, 4.3%; branch 1 at q = (1/9, 1/9, 1/9), ×8, 28 cm⁻¹, 3.2 km/s, 4.9 ps, 4.0%; branch 2 at q = (1/9, 1/9, 1/9), ×8, 28 cm⁻¹, 3.2 km/s, 4.9 ps, 4.0%; branch 2 at q = (2/9, 0, 0), ×6, 36 cm⁻¹, 3.6 km/s, 5.0 ps, 3.6%; branch 1 at q = (2/9, 0, 0), ×6, 36 cm⁻¹, 3.6 km/s, 5.0 ps, 3.6%; branch 3 at q = (1/9, 1/9, 1/9), ×8, 52 cm⁻¹, 6.3 km/s, 0.96 ps, 2.9%; branch 4 at q = (1/3, 1/9, 1/9), ×24, 89 cm⁻¹, 4.7 km/s, 0.71 ps, 2.6%. The modes nearest Γ also stand for the longer waves that the mesh misses, so their shares, and those of the lowest frequencies, depend on the mesh. The four-phonon rates are sampled at random, so the lifetime and share of a mode that is scattered mostly that way can be far off.", "It would be 128% higher without four-phonon scattering, the same with one isotope of each element, and 1% lower by relaxation times, which treat every collision as resisting the flow. The rise without four-phonon scattering is more than those collisions' share suggests, partly since it rests on modes with little other scattering, which are sampled coarsely. Tunnelling between modes gives 37% of it, or 0.49 W/(m K), which is left out of the shares of the heat above. Our own correction for the longest sound waves, which phono3py's mesh samples poorly, gives 6% of the conductivity. In grains of 100 nm, whose walls scatter every phonon, it is 1.28 W/(m K), or 97% as much. That includes 0.49 W/(m K) of tunnelling, which was calculated again with the walls' scattering added to the modes' widths. Of the heat in those grains, tunnelling aside, half is carried below 103 cm⁻¹ and nine tenths below 482, and the lowest three branches carry 45%. Tunnelling isn't calculated again for the mean values without four-phonon scattering and with one isotope of each element, but is held at 0.49 W/(m K).", "By the fitted force constants, the lowest optical mode at Γ is 49 cm⁻¹, with 100% of its kinetic energy on O; and the lowest mode of the waves that double the cell, at L, is 85 cm⁻¹, moving the atoms mostly across the wavevector, with 32% of its kinetic energy on Ba, 29% on Sr, 20% on Te and 19% on O. A mode can be low because its atoms are heavy, so these shares needn't show which atom is held most loosely.", "At 600 K its phonons are strongly damped. Heat then also shifts their frequencies, which is left out, and can change the value by a third or more.", "A separate calculation of its harmonic spectrum, by frozen waves, found no imaginary mode at its own wavevectors."]}, "run_times": {"this_property": ["Drawing of randomly displaced supercells: 1 s on 4 vCPUs (Intel Xeon).", "r²SCAN single point, 52 runs: from 10 s (30 atoms, 9 k-points) to 24 s (40 atoms, 12 k-points) on 4 vCPUs (AMD EPYC), summing to 14 min.", "r²SCAN single point, 20 runs (50 atoms): from 6 s (9 k-points) to 12 s (12 k-points) on 16 vCPUs (AMD EPYC), summing to 3.0 min.", "r²SCAN DFPT permittivity and Born charges with their ground state (10 atoms, 4×4×4 k-mesh, further k-points of its own for the field's response): 18 s on 4 vCPUs (AMD EPYC).", "phono3py and FourPhonon, phonon Boltzmann transport with three-phonon scattering and randomly sampled four-phonon processes, after a fit of force constants to given forces (10 atoms, 729 three-phonon q-points): 75 s on 16 vCPUs (AMD EPYC).", "Together these used 2.1 vCPU-hours."]}}